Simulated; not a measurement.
{"formula": "YSiO2N", "space_group": "C2/c", "property": "surface energy and band edges", "of": {"face": "(1 1 2)", "termination": "O (out of SiO2), with half a plane of O at 0.86 Å, Si (out of YSiON) at 1.40 Å, YON (out of YSiON) at 1.53 Å, O at 1.78 Å, half a plane of O at 2.04 Å, YSi at 2.21 Å, YON at 2.37 Å, ON at 2.65 Å, SiO (out of SiO2) at 2.80 Å and Y at 3.05 Å beneath it as cut"}, "method": {"name": "r²SCAN on a slab", "program": "dft"}, "notes": ["The cut isn't flat, but goes round some atoms.", "The cut breaks 14.2 Y–O (2.23 to 2.75 Å) and 3.9 Y–N (2.37 to 2.39 Å) bonds per nm², for the two new faces together.", "The slab is bare and stoichiometric. A learned potential (PET-OMat) chose its cut and starting positions, from which r²SCAN relaxed it, with its middle held.", "The remaining notes are on the crystal's structure and ground state.", "The gap in r²SCAN is typically 20 to 30% too narrow, by our tests."], "caution": "Some of these results are doubtful; see the notes after them.", "values": {"surface_energy_J_per_m2": null, "ionisation_energy_eV": null, "electron_affinity_eV": null}, "structure": {"cell": {"a": 7.03, "b": 12.197, "c": 18.19, "beta": 90.86}, "sites": [["Y", "4a", 0, 0, 0], ["Y", "4e", 0, 0.0084, 0.25], ["Y", "4e", 0, 0.3186, 0.25], ["Y", "4e", 0, 0.6551, 0.25], ["Y", "8f", 0.0196, 0.3344, 0.5006], ["Si", "8f", 0.0798, 0.1722, 0.6288], ["Si", "8f", 0.205, 0.2106, 0.1211], ["Si", "8f", 0.2161, 0.4562, 0.125], ["O", "8f", 0.1383, 0.1535, 0.1982], ["O", "8f", 0.1435, 0.1555, 0.042], ["O", "8f", 0.1641, 0.4841, 0.7028], ["O", "8f", 0.1663, 0.483, 0.5465], ["O", "8f", 0.1942, 0.1769, 0.708], ["O", "8f", 0.1966, 0.175, 0.5516], ["N", "8f", 0.0421, 0.0524, 0.8732], ["N", "8f", 0.0538, 0.2888, 0.8746], ["N", "8f", 0.0966, 0.3355, 0.123]], "relaxed_in": "r²SCAN", "starting_structure": "a measured one from the Crystallography Open Database", "slab": {"atoms": 240, "thickness_A": 20.1, "surface_cell": {"a": 7.04, "b": 22.02, "gamma": 89.7}}}, "ground_state": {"method": "r²SCAN", "program": "dft", "energy_above_hull_meV_per_atom": 0, "magnetic_order": "none"}, "notes_on_the_results": {"notes": ["More than 3.5 Å below the face, neighbouring atoms move 0.9 Å against each other as the slab relaxes, so it may no longer be a piece of this crystal. So its figures are unreliable, and none is given as a value."], "on_the_method": {"known_error": "None applies, since it gives no value."}}, "run_times": {"this_property": ["The learned potential PET-OMat, first guess at the structure, which DFT may not use (60 atoms): 17 s on 4 vCPUs (AMD EPYC).", "The learned potential PET-OMat, screening and relaxations of candidate slabs, 4 runs: from 5.5 min (at most 128 atoms, 1 face) to 23 min (at most 200 atoms, 8 faces) on 16 vCPUs, summing to 50 min.", "r²SCAN relaxation in a fixed cell, 6 runs (3 k-points, cell with vacuum): from 27 s (120 atoms, 6 steps) to 2.0 min (180 atoms, 7 steps) on 16 vCPUs, summing to 6.8 min.", "r²SCAN single point, 9 runs: from 12 s (60 atoms, 24 k-points) to 3.2 min (180 atoms, 6 k-points, cell with vacuum) on 16 vCPUs, summing to 9.7 min.", "r²SCAN single point, 2 runs (60 atoms): 50 s (15 k-points) and 53 s (24 k-points) on 4 vCPUs (Intel Xeon).", "r²SCAN single point with band energies, 5 runs: from 10 s (60 atoms, 9 k-points, bands at 1 k-point) to 4.7 min (240 atoms, 3 k-points, bands at 11 k-points, cell with vacuum) on 16 vCPUs, summing to 10 min.", "HSE06 single point with band energies (60 atoms, 9 k-points, bands at 4 k-points): 76 s on 16 vCPUs (Intel Xeon).", "HSE06 single point, 2 runs (120 atoms, 2 k-points, cell with vacuum): 2.5 to 3.1 min each on 16 vCPUs (Intel Xeon).", "Together these used 23 vCPU-hours.", "These runs were for 3 cuts of its faces together."]}}